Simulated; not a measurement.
{"what": "The least recoil energy that knocks Ti off a surface, as in sputtering and in the ion step of plasma atomic layer etching", "surface": "bare rutile TiO₂(110)", "kick": "It's given to the Ti atom, along the outward normal.", "series": "Other records change the material, its ending, the modifier, its coverage, the kicked atoms or the angle.", "method": "Born–Oppenheimer molecular dynamics in plane-wave PAW DFT, with r²SCAN in VASP, a cutoff of 400 eV and no dipole correction. It has Γ alone, Gaussian smearing of 0.08 eV, whose free energy it follows, and the PAW files H, O and Ti_pv.", "search": "The kicked atoms are given one common velocity, and the rest start still, at 0 K. Velocity Verlet moves them on VASP's forces, with no thermostat and a time step that keeps each move under about 0.1 Å. As bonds stretch, the electrons are solved again from spin-polarised starts, and a lower state is taken. A trial near the threshold then goes back to about where that state became the lower. The energy that it still gains is added to the outward motion of the kicked atoms and their ligands. A trial ends once the leading atom has turned back, or has come clear, with whatever it carries, by 2.5 Å more than the covalent radii's sum and at least 4 Å, or by 0.8 Å less once it's over the whole slab and pulled by under 0.2 eV/Å. One that does neither in 1.6 ps or 700 steps, or that nears the slab's next image, counts as not leaving. One that is clear counts as leaving if it has energy to spare. That is its kinetic energy along the normal, less the binding that remains and the numerical drift of the total energy, of which a hot molecule, or one with atoms that weren't kicked, is charged only its rise's share. The binding comes from the slab and the fragment calculated apart, each neutral and as it stands. Kicks are tried until one that takes it off and one that doesn't lie within 6%. That assumes that a stronger kick never does less, which can fail where the atom runs into others or can take them with it. Where that seemed likely, a weaker kick was tried too.", "limits": "This is one site and one direction, and counts only the first flight. What leaves is taken to be neutral, and the electrons stay in their lowest state that was found. Their total spin is free to change, which a real flight may be too quick for, and would then cost more. There are no vibrations, which would spread the threshold, and no spin–orbit coupling, which would lower it for a heavy open-shell atom. It isn't the ion energy at which sputtering begins, since an ion passes on only part of its energy, and that has to be turned outwards.", "check_against_measurements": "Three thresholds in r²SCAN were checked against electron-beam damage. A threshold's largest part is the energy to free an atom, which was checked by 24 elements' cohesive energies, without zero-point or spin–orbit terms. In r²SCAN those are a mean of 0.36 eV (6%) off, and the differences between elements 0.51 eV (25%), of which 94% have the right sign. The three thresholds meet the marks that were set beforehand, and those differences miss theirs, of 20%. Neither check has a surface of this sort, so it's unchecked.", "slab": "Ti₃₆H₁₂O₇₈, over 115 Å². The slab was cut from the bulk crystal, with 3 trilayers, of which the lowest is held. Its back has split water, which stands in for the crystal below. Binding on this face swings with the number of layers. On the bare slab, split water is bound about 0.1 eV (8%) more strongly than the mean for six and seven layers, and NH₃ within 2% of it. The slab's highest filled level lies in its lower half, about 0.3 eV inside the upper half's gap. Its lattice is r²SCAN+rVV10's, from our DFT code. Its free atoms were relaxed in r²SCAN in VASP, to a largest force of 0.03 eV/Å.", "threshold_in_r²SCAN": {"eV": 26.6, "between_eV": [25.82, 27.24], "found": "where the spare energy vanishes, by interpolation", "the_Ti_leaves_just_above_it_as": "Ti", "ratio_to_the_frozen_removal_energy": 1.27}, "the_kicked_atoms": {"about": "In r²SCAN, before the kick. Bonds are judged by distance, up to 1.25 times the covalent radii's sum, but none is counted between a compound's cations, and only one for an H on a non-metal. Bader's charges scatter by about 0.1 e between like atoms.", "kicked_mass_Da": 47.9, "depth_of_the_Ti_under_the_highest_atom_Å": 1.44, "bonds_to_the_rest_Å": {"Ti–O": [1.81, 1.94, 1.94, 1.94, 1.94]}, "Bader_charges_e": {"the_kicked_Ti": 2.24, "mean_of_the_atoms_that_hold_it": {"O": -1.16}}, "the_slab's_gap_on_these_k_points_eV": 2.19}, "frozen_removal_energy": {"about": "The energy to take the kicked atoms far away with every atom frozen, theirs and the slab's, as single points on the r²SCAN structure. The slab and the free atoms are each neutral, and each the lowest that a few starting spins led to. The other methods start from r²SCAN's electronic states, and only rVV10 has long-range dispersion. Nothing relaxes, so it's more than a desorption energy.", "eV": {"r²SCAN": 20.88, "r²SCAN+rVV10": 21.15, "PBEsol": 21.26, "RPBE": 19.14, "HSE06": 20.89}, "the_methods": "agree that it costs energy", "spread_eV": 2.11, "spread_%_of_r²SCAN's": 10.1, "moments_in_r²SCAN_μB": {"free Ti": 4, "the slab that is left": 1.98}, "note": "That is r²SCAN's lowest state of the free atom, but the real one's has 2 unpaired electrons, by ASE's table."}, "trials_in_r²SCAN": [{"kick_eV": 25.82, "outcome": "Ti comes clear, but would fall back", "after_fs": 123, "steps_calculated": 65, "highest_rise_Å": 5.4, "kinetic_energy_along_the_normal_eV": 0.88, "binding_that_remains_eV": 1.96, "spare_eV": -1.01, "gained_by_changes_of_spin_state_eV": 0.01, "drift_of_the_total_energy_%_of_the_kick": -0.3}, {"kick_eV": 27.24, "outcome": "Ti leaves", "after_fs": 96, "steps_calculated": 62, "highest_rise_Å": 5.44, "kinetic_energy_along_the_normal_eV": 2.8, "binding_that_remains_eV": 1.94, "spare_eV": 0.84, "gained_by_changes_of_spin_state_eV": 0.04, "drift_of_the_total_energy_%_of_the_kick": 0.1}, {"kick_eV": 29.53, "outcome": "Ti leaves", "after_fs": 81, "steps_calculated": 62, "highest_rise_Å": 5.54, "kinetic_energy_along_the_normal_eV": 5.71, "binding_that_remains_eV": 1.89, "spare_eV": 3.88, "gained_by_changes_of_spin_state_eV": 0.02, "drift_of_the_total_energy_%_of_the_kick": -0.2}], "the_slowest_flight_that_left": {"about": "In r²SCAN, after the kick of 27.24 eV. The rise, the kinetic energy and the pull are along the normal, for the centre of mass of the kicked atoms with any ligands that hung on them, less any that have broken away. Their moment is that within the PAW spheres, which hold only part of it.", "columns": ["fs", "rise_Å", "kinetic_energy_eV", "the_cell's_potential_energy_eV", "pull_back_eV_per_Å", "moment_μB"], "rows": [[5.21, 0.54, 25.53, 1.69, 4.1, 0.0], [10.64, 1.08, 22.76, 4.17, 6.84, 0.0], [15.49, 1.52, 19.06, 7.04, 9.54, 0.0], [22.06, 2.06, 14.06, 10.71, 8.73, 1.24], [28.35, 2.5, 11.08, 13.42, 5.59, 1.84], [36.95, 3.03, 8.14, 16.16, 5.32, 1.91], [47.13, 3.56, 5.64, 17.72, 3.66, 2.12], [57.1, 4.01, 4.37, 19.74, 2.16, 2.26], [70.62, 4.54, 3.51, 20.53, 1.18, 2.3], [85.46, 5.08, 3.02, 21.78, 0.71, 2.31]], "hardest_pull_eV_per_Å": 10.57, "at_a_rise_of_Å": 1.79, "as_Ti_comes_clear": {"angle_from_the_normal_deg": 0, "kinetic_energy_of_its_sideways_motion_eV": 0.0, "kinetic_energy_of_the_slab_eV": 3.14, "largest_move_of_an_atom_of_the_slab_Å": 1.36}}, "least_energy_of_a_particle_that_could_give_the_kick": {"about": "By the kinematics of one elastic head-on collision, from the r²SCAN threshold. They hold only for one direct hit from behind the atom, as by an electron that has crossed a thin foil, and aren't thresholds for a plasma's ions.", "an_ion_eV": {"He": 93.4, "Ne": 31.9, "Ar": 26.8, "Kr": 28.7, "Xe": 34.0}, "an_electron_keV": 413.0}, "tests_of_the_method": {"The frozen removal energy in r²SCAN on a shifted 2×2 mesh": {"eV": 21.04, "difference_eV": 0.16, "difference_%": 0.8}}, "structure": {"about": "In Å, with atoms counted from 0.", "cell": [[10.972, 0.0, 0.0], [3.312, 10.46, 0.0], [0.0, 0.0, 24.1]], "symbols": ["O", "O", "O", "O", "O", "O", "H", "H", "H", "H", "H", "H", "H", "H", "H", "H", "H", "H", "O", "O", "O", "O", "O", "O", "Ti", "Ti", "Ti", "Ti", "Ti", "Ti", "Ti", "Ti", "Ti", "Ti", "Ti", "Ti", "O", "O", "O", "O", "O", "O", "O", "O", "O", "O", "O", "O", "O", "O", "O", "O", "O", "O", "O", "O", "O", "O", "O", "O", "Ti", "Ti", "Ti", "Ti", "Ti", "Ti", "Ti", "Ti", "Ti", "Ti", "Ti", "Ti", "O", "O", "O", "O", "O", "O", "O", "O", "O", "O", "O", "O", "O", "O", "O", "O", "O", "O", "O", "O", "O", "O", "O", "O", "Ti", "Ti", "Ti", "Ti", "Ti", "Ti", "Ti", "Ti", "Ti", "Ti", "Ti", "Ti", "O", "O", "O", "O", "O", "O", "O", "O", "O", "O", "O", "O", "O", "O", "O", "O", "O", "O"], "positions": [[3.415, 10.298, 2.391], [2.484, 1.582, 2.391], [4.865, 3.325, 2.391], [7.245, 5.068, 2.391], [9.626, 6.812, 2.391], [12.007, 8.555, 2.391], [0.693, 0.504, 2.0], [3.074, 2.247, 2.0], [5.455, 3.991, 2.0], [7.835, 5.734, 2.0], [10.216, 7.477, 2.0], [12.597, 9.221, 2.0], [8.581, 3.255, 2.433], [10.962, 4.998, 2.433], [2.371, 6.741, 2.433], [4.751, 8.485, 2.433], [7.132, 10.228, 2.433], [6.201, 1.511, 2.433], [9.057, 2.615, 3.001], [11.438, 4.358, 3.001], [2.846, 6.102, 3.001], [5.227, 7.845, 3.001], [7.608, 9.588, 3.001], [6.676, 0.872, 3.001], [0.0, 0.0, 4.27], [2.381, 1.743, 4.27], [4.761, 3.487, 4.27], [7.142, 5.23, 4.27], [9.523, 6.973, 4.27], [11.903, 8.717, 4.27], [10.247, 3.487, 4.27], [1.656, 5.23, 4.27], [4.037, 6.973, 4.27], [6.417, 8.717, 4.27], [5.486, 0.0, 4.27], [7.867, 1.743, 4.27], [11.413, 1.895, 4.27], [2.822, 3.639, 4.27], [5.202, 5.382, 4.27], [7.583, 7.125, 4.27], [9.964, 8.869, 4.27], [9.032, 0.152, 4.27], [9.082, 5.078, 4.27], [11.463, 6.821, 4.27], [2.871, 8.565, 4.27], [5.252, 10.308, 4.27], [4.321, 1.591, 4.27], [6.701, 3.335, 4.27], [9.057, 2.615, 5.538], [11.438, 4.358, 5.538], [2.846, 6.102, 5.538], [5.227, 7.845, 5.538], [7.608, 9.588, 5.538], [6.676, 0.872, 5.538], [3.334, 10.45, 6.318], [2.403, 1.734, 6.318], [4.783, 3.477, 6.318], [7.164, 5.221, 6.318], [9.545, 6.964, 6.318], [11.926, 8.707, 6.318], [9.095, 2.578, 7.694], [11.476, 4.321, 7.694], [2.885, 6.064, 7.695], [5.265, 7.808, 7.695], [7.646, 9.551, 7.694], [6.714, 0.834, 7.694], [1.24, 0.83, 7.487], [3.621, 2.574, 7.487], [6.001, 4.317, 7.487], [8.382, 6.061, 7.487], [10.763, 7.804, 7.487], [13.143, 9.547, 7.487], [9.503, 4.515, 7.575], [11.884, 6.258, 7.575], [3.292, 8.001, 7.575], [5.673, 9.744, 7.575], [4.741, 1.028, 7.575], [7.122, 2.771, 7.575], [11.025, 2.436, 7.566], [2.434, 4.18, 7.566], [4.814, 5.923, 7.566], [7.195, 7.666, 7.566], [9.576, 9.41, 7.566], [8.644, 0.693, 7.566], [3.329, 10.453, 8.869], [2.398, 1.736, 8.869], [4.779, 3.479, 8.869], [7.16, 5.223, 8.869], [9.54, 6.966, 8.869], [11.921, 8.709, 8.869], [9.077, 2.597, 9.55], [11.457, 4.341, 9.55], [2.866, 6.084, 9.55], [5.247, 7.828, 9.55], [7.628, 9.571, 9.55], [6.696, 0.854, 9.55], [3.332, 10.447, 10.675], [2.401, 1.73, 10.675], [4.782, 3.473, 10.675], [7.162, 5.217, 10.675], [9.543, 6.96, 10.675], [11.924, 8.704, 10.675], [10.266, 3.472, 11.038], [1.675, 5.216, 11.038], [4.056, 6.959, 11.038], [6.436, 8.702, 11.038], [8.817, 10.446, 11.038], [7.885, 1.729, 11.038], [11.461, 1.841, 11.005], [2.87, 3.584, 11.005], [5.251, 5.328, 11.005], [7.631, 7.071, 11.005], [10.012, 8.814, 11.005], [9.081, 0.098, 11.006], [9.071, 5.106, 10.999], [11.451, 6.849, 10.999], [2.86, 8.593, 10.999], [5.241, 10.336, 10.999], [4.309, 1.619, 10.999], [6.69, 3.363, 10.999], [9.073, 2.604, 12.113], [11.454, 4.347, 12.113], [2.863, 6.091, 12.113], [5.244, 7.834, 12.113], [7.624, 9.578, 12.113], [6.693, 0.861, 12.113]], "held_atoms": [0, 1, 2, 3, 4, 5, 6, 7, 8, 9, 10, 11, 12, 13, 14, 15, 16, 17, 18, 19, 20, 21, 22, 23, 24, 25, 26, 27, 28, 29, 30, 31, 32, 33, 34, 35, 36, 37, 38, 39, 40, 41, 42, 43, 44, 45, 46, 47, 48, 49, 50, 51, 52, 53], "kicked_atoms": [96], "direction_of_the_kick": [0, 0, 1], "moves_of_over_0.2_Å_by_the_end_of_the_trial_at_27.24_eV": {"Ti 66": [-0.1, -0.04, 0.24], "Ti 71": [0.05, 0.07, 0.24], "O 85": [-0.1, -0.09, 0.24], "O 89": [0.12, 0.07, 0.22], "O 90": [0.17, -0.23, 0.14], "O 93": [-0.16, 0.23, 0.15], "Ti 96": [0.0, 0.01, 5.44], "Ti 97": [-0.01, -0.02, 0.45], "Ti 101": [0.06, 0.03, 0.48], "O 108": [0.46, 0.64, 1.1], "O 113": [-0.66, -0.26, 1.04], "O 116": [-0.43, -0.51, 0.95], "O 117": [0.74, 0.21, 1.01], "O 122": [0.02, -0.26, 0.05]}}, "run_times": ["r²SCAN relaxation in VASP (126 atoms): 851 s on 32 vCPUs (AMD EPYC).", "single point in VASP (r²SCAN), 7 runs (125 to 126 atoms): 134 to 2,066 s each on 32 vCPUs (AMD EPYC).", "single points of a free atom or molecule in VASP, in several spin states (r²SCAN) (1 atoms): 1,972 s on 16 vCPUs (AMD EPYC).", "a leg of a r²SCAN trajectory in VASP, 15 runs (126 atoms): 3,377 to 12,234 s each on 32 vCPUs (AMD EPYC, Intel Xeon).", "single points in VASP (r²SCAN, r²SCAN+rVV10, PBEsol, RPBE), 2 runs (125 to 126 atoms): 203 to 625 s each on 32 vCPUs (AMD EPYC, Intel Xeon).", "single points of a free atom or molecule in VASP, in several spin states (r²SCAN, r²SCAN+rVV10, PBEsol, RPBE) (1 atoms): 1,097 s on 16 vCPUs (AMD EPYC).", "r²SCAN single point in VASP, with Bader's charges by critic2 (126 atoms): 179 s on 32 vCPUs (AMD EPYC).", "single points in VASP (r²SCAN, HSE06), 2 runs (125 to 126 atoms): 1,381 to 4,810 s each on 32 vCPUs (AMD EPYC).", "single points of a free atom or molecule in VASP, in several spin states (r²SCAN, HSE06) (1 atoms): 912 s on 16 vCPUs (AMD EPYC)."]}